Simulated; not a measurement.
{"formula": "Tl3ScF6", "space_group": "Fm-3m", "property": "electric field gradients and quadrupole couplings", "method": {"name": "r²SCAN", "program": "dft", "known_error": "In our tests on 74 crystals, 83 quadrupole couplings of various elements lay typically 10% from the measured ones, and within 25% four times in five, though small ones can be far off."}, "notes": ["The gradients are for atoms at rest. Vzz is the tensor's principal value of largest size. A site's number counts its element's sites in the structure's order.", "Spin–orbit coupling is left out, which can move the gradients at and beside Tl. In our tests it moved some heavy elements' by next to nothing, and Bi's in Bi₂Se₃ by over half.", "The remaining notes are on the crystal's structure and ground state.", "The gap of a halide in r²SCAN is typically 25 to 35% too narrow, by our tests.", "With spin–orbit coupling a gap in r²SCAN is usually too narrow, so it needn't be nearer the real one than the gap without."], "caution": "The crystal's structure or ground state is in some doubt; see the notes after the results.", "structure": {"cell": {"a": 9.208}, "sites": [["Tl", "4a", 0, 0, 0], ["Tl", "8c", 0.25, 0.25, 0.25], ["Sc", "4b", 0.5, 0.5, 0.5], ["F", "24e", 0.282, 0, 0]], "relaxed_in": "r²SCAN", "starting_structure": "a calculated one from the Materials Cloud three-dimensional crystals database, as copied in the data set Massive Atomic Diversity"}, "values": {"sites": {"Tl1": {"Vzz_1e21_V_per_m2": 0.0}, "Tl2": {"Vzz_1e21_V_per_m2": 0.0}, "Sc": {"Vzz_1e21_V_per_m2": 0.0}, "F": {"Vzz_1e21_V_per_m2": 1.3, "asymmetry": 0.0, "Vzz_axis": "along ⟨100⟩ (towards a neighbouring Sc)"}}}, "ground_state": {"method": "r²SCAN", "program": "dft", "energy_above_hull_meV_per_atom": 51, "magnetic_order": "none"}, "notes_on_the_results": {"notes": ["Among the atoms of F, Vzz lies along 3 different directions.", "By Löwdin's projections, F's p orbital along the axis of Vzz holds 1.84 electrons, and the two across it 1.89 each on average. These counts move charge from anions to cations, so they compare only between sites with like neighbours, and to about 0.03 electron. In our tests an imbalance of under 0.2 electron followed the gradient poorly.", "The remaining notes are on the crystal's structure and ground state.", "The crystal lies 51 meV per atom above another structure of this formula, one from our own calculations in space group C2/c."]}, "run_times": {"this_property": ["r²SCAN single point with electric field gradients (10 atoms, 6×6×6 k-mesh): 5 s on 4 vCPUs (AMD EPYC).", "r²SCAN single point (10 atoms, 6×6×6 k-mesh): 5 s on 4 vCPUs (AMD EPYC).", "Together these used 40 vCPU-seconds."]}}